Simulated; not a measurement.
{"formula": "LaSb3Te6", "space_group": "P2_1/m", "property": "point defect", "of": {"defect": "interstitial La"}, "method": {"name": "r²SCAN+rVV10 supercell at one k-point, searched from several starting structures in PBEsol, corrected for its size, and set against HSE06's band edges", "program": "VASP 6.6.1, with our DFT code for the band edges and the permittivity, and pydefect 0.10.1 for the correction"}, "notes": ["Charges from +3 to +1 were calculated, in a supercell of 60 atoms whose images lie 12.9 Å apart. There, at one mean-value k-point, away from Γ, VASP relaxed nine defect structures with PBEsol, and then, with r²SCAN+rVV10, the best at each charge that the defect held. A relaxation stops, often at its first step in the second functional, once it is predicted to gain under 4 meV more in the first or 8 meV in the second, and that gain is counted. One that runs out of steps may have up to 50 meV left. The size correction (after Kumagai and Oba) uses a static permittivity of 23 to 55 by axis.", "The remaining notes are on the crystal's structure and ground state.", "Without spin–orbit coupling, a narrow gap in r²SCAN+rVV10 of a compound of Sb, Te, Hg or Tl can be too wide as well as too narrow.", "With spin–orbit coupling a gap in r²SCAN+rVV10 is usually too narrow, so it needn't be nearer the real one than the gap without."], "caution": "Some of these results are doubtful; see the notes after them.", "structure": {"cell": {"a": 13.04, "b": 4.298, "c": 13.028, "beta": 109.71}, "sites": [["La", "2e", 0.1941, 0.25, 0.0425], ["Sb", "2e", 0.3466, 0.25, 0.4537], ["Sb", "2e", 0.6073, 0.25, 0.1432], ["Sb", "2e", 0.9508, 0.25, 0.6917], ["Te", "2e", 0.1286, 0.25, 0.476], ["Te", "2e", 0.2346, 0.25, 0.798], ["Te", "2e", 0.5659, 0.25, 0.3867], ["Te", "2e", 0.6013, 0.25, 0.9208], ["Te", "2e", 0.756, 0.25, 0.7456], ["Te", "2e", 0.9743, 0.25, 0.1141]], "relaxed_in": "r²SCAN+rVV10", "starting_structure": "a guess, made by putting other elements into a known structure and scaling its cell"}, "values": {"host_band_gap_eV": 0.83, "stable_charges": [3, 1], "further_charges_may_be_stable": true, "transition_levels": [{"charges": "+3/+1", "above_valence_band_eV": 0.45, "below_conduction_band_eV": 0.39}], "formation_energy_with_fermi_level_at_valence_band_top_eV": {"+3": 0.59, "+2": 1.26, "+1": 1.48}, "formation_energy_with_fermi_level_in_mid_gap_eV": 1.84, "growth_for_these_energies": {"favours_the_defect": "most", "chemical_potentials_from_elements_at_0_K_eV": {"La": -4.52}, "in_equilibrium_with": ["the phases into which the crystal would decompose, in its place", "solid LaTe₂ from the Materials Project", "solid Sb₈Te₉", "solid Sb₂Te₃ from the Materials Project"]}, "capture_of_a_carrier": {"charge_before": 2, "captures": "electron", "zero_phonon_line_eV": 0.61, "relaxation_energy_eV": 0.27, "mean_phonon_energy_meV": 11, "huang_rhys_factor": 25.4, "classical_barrier_to_nonradiative_capture_eV": 0.1, "emission_peak_if_radiative_eV": 0.34, "emission_width_at_300_K_eV": 0.28}}, "ground_state": {"method": "r²SCAN+rVV10", "program": "our DFT code", "energy_above_hull_meV_per_atom": 33, "magnetic_order": "none"}, "notes_on_the_results": {"notes": ["Aligned by the mean electrostatic potential, HSE06's valence-band top lies 0.13 eV below r²SCAN+rVV10's, and its conduction-band bottom 0.11 eV above r²SCAN+rVV10's, whose gap is 0.59 eV with the supercell's settings. These values leave out spin–orbit coupling, which narrows the ground state's gap by 0.18 eV. Unless it is said below, a deep level stays put while those edges move, so its depth changes by that edge's shift.", "The level (+3/+1) takes more than one electron at once (negative U), and there the charge +2 lies 0.22 eV higher.", "At a charge of +3, it has 6 Te at 3.18 to 3.42 Å and 2 Sb at 3.36 Å. At a charge of +1, it has 6 Te at 3.19 to 3.42 Å and 1 Sb at 3.67 Å, and one Sb atom has moved 4.1 Å away from it.", "These energies put the crystal 33 meV per atom above its competing phases of other formulas, so it is taken as level with them, which narrows the chemical potentials' range or fixes them. From its element at 0 K, whatever else that would form, it costs 4.52 eV less.", "At a charge of +2 the defect can capture an electron from the conduction-band bottom, which frees 0.61 eV. The atoms then move, by 9.8 amu^½ Å in mass-weighted distance, and give 0.27 eV to phonons, so the emission peaks at 0.34 eV. Of that relaxation, 0.04 eV is the correction for the cell's size, mostly for the ions' polarisation beyond it. The motion and its forces are only those within the cell. By the forces that set off that motion, the phonons' mean energy is 11 meV, and so the Huang–Rhys factor is 25. That makes the band 0.13 eV wide at half its height in the cold, and 0.28 eV at 300 K. The two states' parabolas cross 0.10 eV up, which is the classical barrier to capture without light. Any error in HSE06's gap passes into these energies. This capture is at the level (+2/+1), 0.22 eV above the valence-band top and 0.61 eV below the conduction-band bottom. That isn't among the levels above, since the state at a charge of +2 misses being stable by 0.22 eV where it comes nearest. In that state, with one unpaired electron and 41% of the atoms' spin on one Sb, it has 6 Te at 3.19 to 3.30 Å, and one Sb atom has moved 4.2 Å away from it. Stiff modes rule the phonons' mean energy, so the Huang–Rhys factor is a lower bound. In our tests in GaN, this method's emission peaks were 0.15 to 0.9 eV too low.", "Where La has a partly filled d or f shell, its levels are less sure, since r²SCAN misplaces such a shell. No run was made at a negative charge, since the search stops where PBEsol shows no level of the defect's own for more electrons, so such a state isn't ruled out.", "No charge more negative than +1 was calculated. The defect may rearrange again to take more carriers, so which of those are stable isn't known.", "These numbers aren't settled, and are only for information. With the Fermi level at the valence-band top, the formation energy came out at 2.31 eV at a charge of 0. Counted from the valence-band top, the runs put the level (+1/0) at 0.83 eV.", "Each charge's spin was chosen at a k-point that splits degenerate levels, and in PBEsol unless another came close there, so a higher one may be the true one. Only its likeliest places were calculated, so a lower one may have been missed. At a charge of +1 it has pushed one Sb so far that it may have taken that atom's site, and left that atom as the interstitial. The two may then cost less apart. Only the nearest neighbours are listed, so longer bonds may be left out.", "The remaining notes are on the crystal's structure and ground state.", "The ground state's band edges weren't searched for again with spin–orbit coupling, so its gap with that may be too wide."], "on_the_method": {"known_error": "This sort of defect wasn't checked systematically, but donors' levels deeper than 0.1 eV were 0.4 eV from measured ones on average, and anion vacancies' 0.6 eV; formation energies were 0.5 eV off for Schottky and Frenkel pairs, nearly all in halides, and a like calculation of neutral oxygen vacancies was 0.8 eV off."}}, "run_times": {"this_property": ["Our DFT code, r²SCAN single point (20 atoms, 18 k-points): 24 s on 4 vCPUs (AMD EPYC).", "Our DFT code, r²SCAN single point (20 atoms, 56 k-points): 14 s on 16 vCPUs (AMD EPYC).", "Our DFT code, r²SCAN single point with band energies, 5 runs (20 atoms): from 13 s (36 k-points, bands at 4 k-points) to 44 s (40 k-points, bands at 86 k-points) on 16 vCPUs, summing to 2.1 min.", "Our DFT code, HSE06 single point with band energies (20 atoms, 18 k-points, bands at 3 k-points): 3.8 min on 32 vCPUs (Intel Xeon).", "Our DFT code, r²SCAN DFPT Γ-point phonons, permittivity and Born charges with their ground state (20 atoms, 56 k-points, 312-point k-mesh for the density and further k-points of its own for the field's response): 5.5 min on 32 vCPUs (AMD EPYC).", "pydefect, finite-size charge corrections, 15 runs: 2 to 3 s each on 4 vCPUs (AMD EPYC), summing to 39 s.", "Its runs, timed or not, include those on the perfect crystal, and any on an element, but not those behind its hull of competing phases."]}}